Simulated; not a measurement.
{"formula": "MoNi5Pt6", "space_group": "Immm", "property": "magnetic ground state among collinear orders", "method": {"name": "r²SCAN", "program": "dft", "known_error": "On metals of V to Ni other than oxides and halides in our tests, it told rightly whether a magnet has a net moment or is an antiferromagnet in 82 of 96, made strong magnets' net moments 14% too large on average, and gave moments to 13 of 22 that have no magnetic order. Its competing phases and elements may have used any of our builds. Put on one zero, their energies agreed within 0.13 meV per atom in nine of ten, but about one magnetic run in fifty ended in another state."}, "notes": ["The moments are spins alone, and a site's is that within a sphere whose radius is about 0.4 of its atom's shortest bond.", "A label such as Ni1 counts that element's sites, in the structure's order.", "The values with spin–orbit coupling rest on a further run, with no atom moved and the spins started along c. All the others leave it out.", "Moments that are too large can reverse the polarisation's sign, as they do in iron.", "In our tests r²SCAN made most magnetic metals' net moments too large, a few by over half. A weak moment can be several times too large, and even a large one may not be real."], "caution": "Some of these results are doubtful; see the notes after them.", "values": {"magnetic_order": "ferrimagnetic", "kind_of_order_is_decided_in_this_method": true, "net_moment_μB_per_formula_unit": 1.95, "magnetisation_T": 0.14, "site_moments_μB": {"Mo": -0.1, "Ni1": -0.95, "Ni2": 0.92, "Ni3": 0.37, "Pt1": 0.1, "Pt2": 0.1}, "spin_polarisation_at_fermi_level_percent": -25, "with_spin_orbit": {"sizes_of_spin_moments_μB": {"Ni": {"from": 0.35, "to": 0.92}}, "net_spin_moment_μB_per_formula_unit": 1.93}, "without_it_on_the_same_k_points": {"sizes_of_spin_moments_μB": {"Ni": {"from": 0.39, "to": 0.95}}, "net_spin_moment_μB_per_formula_unit": 2.03}, "list_of_orders": [{"order": "the ground state's order (spins opposed in all of the Ni1–Ni2 pairs at 2.71 Å, none of the Ni2–Ni3 pairs at 2.77 Å, none at 3.66 Å and none of the Ni2–Ni2 pairs at 4.55 Å)", "energy_meV_per_magnetic_atom": -11.3}, {"order": "parallel spins", "energy_meV_per_magnetic_atom": 0}, {"order": "spins opposed in all of the Ni1–Ni2 pairs at 2.71 Å, none of the Ni2–Ni3 pairs at 2.77 Å, half at 3.66 Å and half of the Ni2–Ni2 pairs at 4.55 Å", "energy_meV_per_magnetic_atom": 16.5}]}, "structure": {"cell": {"a": 3.824, "b": 7.294, "c": 11.552}, "sites": [["Mo", "2a", 0, 0, 0], ["Ni", "2d", 0.5, 0, 0.5], ["Ni", "4i", 0, 0, 0.3314], ["Ni", "4j", 0.5, 0, 0.1587], ["Pt", "4h", 0, 0.2436, 0.5], ["Pt", "8l", 0, 0.2531, 0.1681]], "relaxed_in": "r²SCAN", "starting_structure": "a calculated one from the Alexandria database"}, "ground_state": {"method": "r²SCAN", "program": "dft", "energy_above_hull_meV_per_atom": 6}, "notes_on_the_results": {"notes": ["By their coarse meshes of k-points, the list's energies can be several meV off.", "The polarisation is averaged over about 0.1 eV, and is negative since it favours the minority spin.", "Spins are opposed in all of the Ni1–Ni2 pairs at 2.73 Å and in none of the Ni1–Ni1 pairs at 3.82 Å.", "This is the lowest state found from 27 collinear starts. The list's distances and energies, per magnetic atom, are from rougher runs with fewer k-points, on the structure relaxed from parallel spins. With the two compared states relaxed and with the full k-points, this state lies 10.9 meV per magnetic atom below parallel spins. The list leaves out further states, from +16.9 up. The atoms that count as magnetic here are 3/5 of the Ni."]}}